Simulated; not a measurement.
{"formula": "Ga(IO3)3", "space_group": "P6_3", "property": "point defect", "of": {"defect": "Mg on Ga's site"}, "method": {"name": "HSE06 supercell at one k-point, with the atoms held where r²SCAN left them after a search in PBEsol, and corrected for its size", "program": "VASP 6.6.1, with our DFT code for the band gap and the permittivities, and pydefect 0.10.1 for the correction", "known_error": "Only two deep acceptors' levels were checked, which were 0.06 and 0.13 eV deeper than measured; it binds localised holes less deeply than our study in r²SCAN, by up to 2 eV in the widest gaps."}, "notes": ["Charges from +1 to −1 were calculated, in a supercell of 78 atoms whose images lie 10.6 Å apart. There, at one mean-value k-point, away from Γ, VASP relaxed ten defect structures with PBEsol, and then, with r²SCAN, the best at each charge that the defect held. A relaxation stops, often at its first step in the second functional, once it is predicted to gain under 4 meV more in the first or 8 meV in the second, and that gain is counted. One that runs out of steps may have up to 50 meV left. The size correction (after Kumagai and Oba) uses a static permittivity of 6.7 to 8.8 by axis.", "This Mg has no valence electron left to give once the defect's charge is −1, so at +1 the further holes are on the host's atoms. Only the nearest neighbours are listed, so longer bonds may be left out.", "The remaining notes are on the crystal's structure and ground state.", "The gap in r²SCAN is typically 20 to 30% too narrow, by our tests."], "caution": "Some of these results are doubtful; see the notes after them.", "structure": {"cell": {"a": 9.128, "c": 5.308}, "sites": [["Ga", "2b", "1/3", "2/3", 0], ["I", "6c", 0.0226, 0.3364, 0.642], ["O", "6c", 0.0482, 0.2207, 0.8928], ["O", "6c", 0.127, 0.5498, 0.7894], ["O", "6c", 0.1915, 0.7128, 0.2283]], "relaxed_in": "r²SCAN", "starting_structure": "a measured one from the Crystallography Open Database"}, "values": {"host_band_gap_eV": 4.91, "stable_charges": [1, -1], "transition_levels": [{"charges": "+1/-1", "above_valence_band_eV": 0.87, "below_conduction_band_eV": 4.04}]}, "ground_state": {"method": "r²SCAN", "program": "our DFT code", "energy_above_hull_meV_per_atom": 0, "magnetic_order": "none"}, "notes_on_the_results": {"notes": ["VASP then ran HSE06 on three of the defect's structures and on the perfect cell, with the atoms held. Those are the states that were stable in r²SCAN or might become so, and the hybrid hasn't tested any other charge. The valence-band top is the perfect cell's highest level, moved by r²SCAN's step from its k-point to the true top, and the gap of 4.9 eV is HSE06's by our DFT code. These values leave out spin–orbit coupling, which narrows the ground state's gap by 0.06 eV.", "As the Fermi level rises through the gap, the defect's charge goes from +1 to −1. (+1/−1) lies 0.87 eV above the valence-band top and 4.04 eV below the conduction-band bottom. It takes more than one electron at once (negative U), and there the charge 0 lies 0.10 eV higher.", "Counting from the valence-band top, the study from r²SCAN's energies, in the same gap, has (+1/0) unsettled at 0.44 eV; (0/−1) at 1.32 eV. That study's energy at a charge of 0 isn't plain r²SCAN's, whose self-interaction tends to spread a carrier. The trapped hole's energy is taken from its orbital, as calculated in the same structure without that carrier.", "At a charge of −1, it has 6 O at 2.05 Å, where Ga had 6 O at 1.97 Å. At a charge of +1, it has 6 O at 1.97 to 2.34 Å, where Ga had 6 O at 1.97 Å, and lies 0.3 Å off the site, and one O atom has moved 1.7 Å off its site, and two O have formed a bond of 1.44 Å.", "At a charge of 0, HSE06 leaves a force of 1.0 eV/Å, net of any in the perfect cell, on an atom of a localised state that misses being stable by 0.10 eV, so that state might gain up to some tenths of an eV by relaxing. With self-interaction taken out, the study in r²SCAN traps a hole 1.32 eV from the valence-band top, at a charge of 0. Methods can differ by half an eV or more on such a carrier, even on one structure.", "HSE06 often makes so wide a gap too narrow, by a few tenths of an eV or, in the widest, by over 2 eV, so levels may lie further from one edge or both than is given, and one just inside the true gap may be missed."]}, "run_times": {"this_property": ["Our DFT code, r²SCAN single point (26 atoms, 45 k-points): 16 s on 4 vCPUs (AMD EPYC).", "Our DFT code, HSE06 single point with band energies (26 atoms, 16 k-points, bands at 2 k-points): 63 s on 16 vCPUs (AMD EPYC).", "Our DFT code, r²SCAN single point with band energies (26 atoms, 96 k-points, bands at 4 k-points): 23 s on 4 vCPUs (AMD EPYC).", "Our DFT code, r²SCAN DFPT Γ-point phonons, permittivity and Born charges with their ground state (26 atoms, 45 k-points, further k-points of its own for the field's response): 76 s on 16 vCPUs (AMD EPYC).", "pydefect, finite-size charge corrections, 18 runs: 2 to 3 s each on 4 vCPUs, summing to 40 s.", "Its runs, timed or not, include those on the perfect crystal, and the semilocal search for the defect's structures."]}}